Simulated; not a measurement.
{"formula": "Ba4OCl6", "space_group": "P6_3mc", "property": "band gap under pressure", "method": {"name": "r²SCAN+rVV10, from cells of slightly less and more volume with the shape and atoms relaxed, at 0 K", "program": "dft", "known_error": "In our tests of r²SCAN on nine mostly stiff crystals without moments, the gap's dE/d ln V was on average 1.0 eV from the measured one and its dE/dP 7 meV per GPa, though a soft crystal's error per GPa can be many times that."}, "notes": ["The remaining notes are on the crystal's structure and ground state.", "The gap of a halide in r²SCAN+rVV10 is typically 25 to 35% too narrow, by our tests."], "structure": {"cell": {"a": 9.968, "c": 7.487}, "sites": [["Ba", "2b", "1/3", "2/3", 0], ["Ba", "6c", 0.1955, 0.8045, 0.4349], ["O", "2b", "1/3", "2/3", 0.3333], ["Cl", "6c", 0.1448, 0.8552, 0.0325], ["Cl", "6c", 0.4716, 0.5284, 0.7199]], "relaxed_in": "r²SCAN+rVV10", "starting_structure": "a measured one from the Crystallography Open Database"}, "values": {"gap_slope_with_pressure_meV_per_GPa": 44.7, "gap_slope_with_log_volume_eV": -1.52, "least_direct_gap_slope_with_log_volume_eV": -1.75, "hydrostatic_bulk_modulus_GPa": 34.0}, "ground_state": {"method": "r²SCAN+rVV10", "program": "dft", "energy_above_hull_meV_per_atom": 0, "band_gap_eV": 5.07, "magnetic_order": "none"}, "notes_on_the_results": {"notes": ["With 2% less and more volume (steps of 0.02 in ln V), and the shape and atoms relaxed, the pressure changes by +0.70 and −0.65 GPa, which is a bulk modulus of 34.0 GPa. Each 1% of volume changes a by 0.21% and c by 0.58%.", "The r²SCAN+rVV10 gap changes by +28 meV when squeezed and by −33 meV when stretched, so dE/d ln V is −1.52 eV and dE/dP is 44.7 meV per GPa.", "The least direct gap changes by +32 meV when squeezed and by −38 meV when stretched, so its dE/d ln V is −1.75 eV and its dE/dP is 51.6 meV per GPa."]}, "run_times": {"this_property": ["r²SCAN+rVV10 relaxation in a fixed cell, 7 runs (22 atoms, 80 k-points): from 13 s (1 step) to 34 s (4 steps) on 16 vCPUs (AMD EPYC), summing to 2.6 min.", "r²SCAN+rVV10 single point with band energies, 3 runs (22 atoms, 3×3×3 k-mesh, bands at 20 k-points): 14 to 20 s each on 16 vCPUs (AMD EPYC), summing to 49 s.", "Together these used 55 vCPU-minutes."]}}